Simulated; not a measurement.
{"formula": "BaSnO3", "space_group": "Pm-3m", "property": "relaxed structure and ground state", "method": {"name": "r²SCAN+D4", "program": "dft", "in_general": "The crystal is relaxed with density functional theory in a plane-wave PAW code, using r²SCAN+D4, with spin. That is r²SCAN, a meta-GGA functional, with the D4 correction for dispersion forces. DFT starts from a learned potential's guess (PET-MAD or PET-OMat) where that lies near the starting structure, and from the starting structure too where the guess goes far. A few collinear magnetic orders are tried wherever a moment survives, and the relaxation keeps the starting symmetry unless such an order lowers it. All this is at 0 K, for perfectly ordered crystals, without zero-point energy, spin–orbit coupling or a Hubbard U. D4 adds an attraction between pairs of atoms, whose strength goes by their elements, their numbers of neighbours and their estimated charges, and a term for triples. For many elements the pairs' strength can change abruptly with the number of neighbours, which put steps of up to 40 meV per atom in the energies of their measured crystals as we scaled the cells. Such steps turned up with Be, Na, Mg, K, Ca, Cr, Mn, Fe, Co, Ni, Rb, Sr, Tc, Ru, Pd, In, Sn, Cs, Ba, Eu, Re, Os, Tl and Pb, though seldom with some of them. Smaller ones, of up to about 7 meV per atom, also turned up with some of the other elements, most often Mo and W."}, "notes": ["The dispersion term of r²SCAN+D4 can change abruptly with an atom's number of neighbours. As we scaled measured crystals' cells, this put steps of up to 7 meV per atom in the energies of some with Sn, and of up to 10 meV per atom in the energies of some with Ba. We didn't check this crystal or its elements' references for such a step. One could make its cell and energy wrong."], "values": {"volume_Å3_per_atom": 14.01, "density_g_per_cm3": 7.2, "formation_energy_eV_per_atom": -2.521, "band_gap_eV": 1.65, "least_direct_gap_eV": 2.12, "magnetic_order": "none"}, "structure": {"cell": {"a": 4.123}, "sites": [["Ba", "1a", 0, 0, 0], ["Sn", "1b", 0.5, 0.5, 0.5], ["O", "3c", 0, 0.5, 0.5]], "relaxed_in": "r²SCAN+D4", "starting_structure": "a measured one from the Crystallography Open Database", "before_relaxation": {"space_group": "Pm-3m", "cell": {"a": 4.108}, "sites": [["Ba", "1a", 0, 0, 0], ["Sn", "1b", 0.5, 0.5, 0.5], ["O", "3c", 0, 0.5, 0.5]]}}, "measured": ["Measured at an unlisted temperature: a = 4.108 Å (Megaw, Proceedings of the Physical Society, London 58, 133, 1946; COD 1538370). Cells that old were often given in kX units, and so may be 0.2% too short. The relaxed volume is 1.1% larger."], "notes_on_the_results": {"notes": ["Relaxed BaSnO₃: space group Pm-3m, 5 atoms in the primitive cell, 14.01 Å³ per atom, 7.20 g/cm³", "Neighbours: Ba has 12 O at 2.92 Å [BaO₁₂ cuboctahedron]. Sn has 6 O at 2.06 Å [SnO₆ octahedron]. O has 2 Sn at 2.06 Å (180° apart) and 4 Ba at 2.92 Å. The shortest Ba–Sn distance is 3.57 Å.", "Formation energy: −2.521 eV per atom, from bcc Ba (space group Im-3m), grey Sn (space group Fd-3m) and O₂ molecules.", "Magnetism: no moments survive from a start with parallel spins.", "Band gap (r²SCAN+D4): 1.65 eV, indirect, from R to Γ. The least direct gap is 2.12 eV, at Γ."]}, "run_times": {"this_calculation": ["r²SCAN+D4 single point, 2 runs (5 atoms): 3 s (9×9×9 k-mesh) and 5 s (128 k-points, spin-polarised) on 4 vCPUs (Intel Xeon).", "r²SCAN+D4 relaxation (5 atoms, 128 k-points, 4 steps): 5 s on 4 vCPUs (Intel Xeon).", "r²SCAN+D4 single point with band energies, 2 runs (5 atoms, 128 k-points): 2 s (bands at 4 k-points) and 3 s (bands at 49 k-points) on 4 vCPUs (Intel Xeon).", "Together these used 72 vCPU-seconds."]}}